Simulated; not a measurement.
{"formula": "Sr7Al10", "space_group": "R-3m", "property": "relaxed structure and formation energy", "method": {"name": "r²SCAN", "program": "dft", "known_error": "On alloys and other crystals with few anions or none in our tests, it missed measured formation enthalpies by 0.05 eV per atom and volumes by 1.5% on average. Its competing phases and elements may have used any of our builds. Put on one zero, their energies agreed within 0.13 meV per atom in nine of ten, but about one magnetic run in fifty ended in another state."}, "notes": ["A learned potential took the relaxation's first steps, and DFT finished it. No distortion of lower symmetry was looked for, except any that an order of spins or orbitals brings, so the crystal may be unstable against one.", "The hull is built from a list of measured and predicted phases of these elements, in the same method. Most of those were relaxed by a learned potential and then loosely by DFT, which in a few left the potential's cell as it was.", "The states at the Fermi level are averaged over about 0.1 eV.", "A label such as Sr1 counts that element's sites, in the structure's order.", "The formation energy is relative to fcc Sr (ferromagnetic in r²SCAN, unlike the real metal; the moments lower that metal by about 8 meV per Sr atom) and fcc Al.", "Our list of phases has no other structure of this formula, so none was compared."], "values": {"formation_energy_eV_per_atom": -0.291, "energy_above_hull_meV_per_atom": 0, "cohesive_energy_eV_per_atom": 3.14, "band_gap_eV": 0.0, "states_at_fermi_level_per_eV_per_atom": 0.32, "unenhanced_sommerfeld_coefficient_mJ_per_K2_per_mol_of_atoms": 0.76, "density_g_per_cm3": 3.12, "volume_Å3_per_atom": 27.62, "magnetic_order": "none", "dimensions_of_bonding": 3, "is_polar": false, "nearest_neighbours_Å": {"Al–Al": 2.72, "Sr–Al": 3.33}, "neighbours": {"Sr1": "12 Al (6 at 3.70 and 6 at 3.97 Å) and 6 Sr at 3.82 Å", "Sr2": "7 Al (1 at 3.39, 3 at 3.52 and 3 at 3.54 Å) and 6 Sr (3 at 3.62 and 3 at 4.13 Å)", "Sr3": "10 Al (1 at 3.33, 3 at 3.38 and 6 at 3.44 Å) and 4 Sr (1 at 3.63 and 3 at 3.82 Å)", "Sr4": "9 Al (3 at 3.39 and 6 at 3.44 Å) and 4 Sr (3 at 3.62 and 1 at 3.63 Å)", "Al1": "3 Al at 2.75 Å and 7 Sr (4 at 3.39 and 3 at 3.52 Å)", "Al2": "3 Al at 2.72 Å and 7 Sr (1 at 3.33, 3 at 3.38 and 3 at 3.70 Å)", "Al3": "6 Al at 2.72 to 3.01 Å and 6 Sr (4 at 3.44, 1 at 3.54 and 1 at 3.97 Å) [icosahedron]"}, "lowest_mixture_of_other_formulas": [{"formula": "Sr4Al5", "space_group": "P6_3/mmc", "share_of_atoms": 0.626, "formation_energy_eV_per_atom": -0.282, "structure_is_by_analogy": true}, {"formula": "Sr5Al9", "space_group": "R-3m", "share_of_atoms": 0.374, "formation_energy_eV_per_atom": -0.297, "structure_is_from": "the Materials Project"}], "energy_above_that_mixture_meV_per_atom": -3}, "structure": {"cell": {"a": 5.84, "c": 47.694}, "sites": [["Sr", "3a", 0, 0, 0], ["Sr", "6c", 0, 0, 0.1417], ["Sr", "6c", 0, 0, 0.3711], ["Sr", "6c", 0, 0, 0.4472], ["Al", "6c", 0, 0, 0.2128], ["Al", "6c", 0, 0, 0.3013], ["Al", "18h", 0.1615, 0.8385, 0.9242]], "relaxed_in": "r²SCAN", "before_relaxation": {"source": "a guess, made by putting other elements into another crystal's structure, and relaxing or resizing it with learned potentials", "space_group": "R-3m", "cell": {"a": 5.857, "c": 47.455}, "sites": [["Sr", "3a", 0, 0, 0], ["Sr", "6c", 0, 0, 0.1421], ["Sr", "6c", 0, 0, 0.3711], ["Sr", "6c", 0, 0, 0.4481], ["Al", "6c", 0, 0, 0.2125], ["Al", "6c", 0, 0, 0.3016], ["Al", "18h", 0.1621, 0.8379, 0.9241]]}}, "notes_on_the_results": {"notes": ["The relaxed crystal is itself among the listed phases, one built by analogy with a form of Ba₇Al₁₀.", "No moments survive from a start with parallel spins."]}, "run_times": {"relaxation_and_ground_state": ["The learned potential PET-MAD, first guess at the structure, which DFT may not use (17 atoms): 12 s on 4 vCPUs (AMD EPYC).", "r²SCAN single point (17 atoms, 25 k-points, spin-polarised): 18 s on 4 vCPUs (AMD EPYC).", "r²SCAN relaxation (17 atoms, 100 k-points, 4 steps): 8 s on 16 vCPUs (AMD EPYC).", "r²SCAN single point, 2 runs (17 atoms): 8 s (100 k-points, spin-polarised, light settings) and 9 s (242 k-points) on 16 vCPUs (AMD EPYC).", "r²SCAN single point (17 atoms, 100 k-points, light settings): 9 s on 4 vCPUs (AMD EPYC).", "r²SCAN single point with band energies (17 atoms, 98 k-points, bands at 80 k-points): 12 s on 16 vCPUs (AMD EPYC).", "Together these used 12 vCPU-minutes."]}}